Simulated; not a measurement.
{"formula": "Cr5B2P", "space_group": "I4/mcm", "property": "Bader charges", "method": {"name": "r²SCAN, with Bader's analysis of the density", "program": "our DFT code", "known_error": "In our tests on over 100 crystals, our DFT code's and VASP's mean charges of an element differed by 0.01 e in the median, and by about 0.3 e at most, in perchlorates, where our DFT code's match a calculation with all the electrons."}, "notes": ["A Bader charge is not an oxidation state: in a salt it's usually smaller, and in an alloy it also counts how the atoms share the space.", "Our own script averages the atoms' charges, and gives any maximum of the density on a bond between two like atoms of a non-metal or metalloid to those atoms.", "Electrons between the atoms, as in an electride, count as an atom's unless the density has a maximum there.", "The remaining notes are on the crystal's structure and ground state.", "r²SCAN puts the magnetic metals Cr, Fe and Co too low in energy beside many of their compounds, so one that has been made can seem unstable, most of all where that element is among its competing phases.", "r²SCAN can give a metal moments that are too large, or that the real one lacks, and can choose the wrong order."], "caution": "The crystal's structure or ground state is in some doubt; see the notes after the results.", "structure": {"cell": {"a": 5.594, "c": 10.284}, "sites": [["Cr", "4c", 0, 0, 0], ["Cr", "16l", 0.171, 0.671, 0.138], ["B", "8h", 0.3835, 0.8835, 0], ["P", "4a", 0, 0, 0.25]], "relaxed_in": "r²SCAN", "starting_structure": "a calculated one from the Materials Project"}, "values": {"mean_charges_e": {"Cr": 0.72, "B": -1.09, "P": -1.44}, "mean_basin_volumes_Å3": {"Cr": 9.5, "B": 8.9, "P": 15.1}}, "ground_state": {"method": "r²SCAN", "program": "our DFT code", "energy_above_hull_meV_per_atom": 11, "magnetic_order": "ferrimagnetic", "kind_of_order_is_decided_in_this_method": false}, "notes_on_the_results": {"notes": ["The remaining notes are on the crystal's structure and ground state.", "The magnetic order is undecided, since the lowest states are too close to rank with confidence."]}, "run_times": {"this_property": ["Our DFT code, r²SCAN single point with Bader charges (16 atoms, 600 k-points, spin-polarised): 29 s on 16 vCPUs (AMD EPYC)."]}}